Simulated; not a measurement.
{"material": "amorphous Al₀.₇Si₀.₃O₁.₆₅ on InP", "family": "amorphous insulators on silicon, germanium and other cubic channels", "design": {"channel": "InP", "host": "Al", "guest": "Si", "share": 0.3, "nitrogen": 0}, "what": "one periodic stack of amorphous Al₀.₇Si₀.₃O₁.₆₅ and InP(001), with two interfaces", "formula": "Al44In48O116P40Si19", "method": "A stack is periodic, with two abrupt interfaces on InP(001), and has no native oxide, interlayer, hydrogen or fixed charge. Both of the channel's faces end in In. The insulator has just enough extra anions to take the electrons of the faces' cut bonds. The insulator was melted and quenched between the faces by the learned potential PET-MAD, with every mass set to 25 u, under restraints that keep the channel whole, its back bonds free of anions, the anions apart and the film unpolarised. Then r²SCAN relaxed it for up to about eight steps at one k-point, with the channel's inner planes held, and lined up the two sides by the potentials at their atoms. The insulator's edges are medians over 6 cells of the glass alone, which PET-MAD quenched and r²SCAN relaxed. They are from PBE0 with 1/ε∞ of exact exchange, in one snapshot of PET-MAD's zero-point and 300 K vibrations. The channel's edges are HSE06's at r²SCAN's lattice, with the valence edge raised as spin–orbit coupling raises r²SCAN's. The code is our DFT code, but for the channel's lattice and spin–orbit shift and the glass's ε∞, which are VASP's.", "check_against_measurements": {"summary": "This method failed its check, against internal photoemission from one group on 12 channels and photoemission from seven groups on silicon. Between channels, a change in the insulator's conduction edge over the channel's valence edge was 0.68 eV off (root mean square), where 0.5 was allowed and predicting no change gives 0.70. A change of insulator was 0.69 eV off for electrons, against 0.64, and 0.87 for holes, against 0.92. Without silica, both were about twice as far off as predicting no change. Against internal photoemission, the conduction edges of insulators other than silica lay 0.5 eV too low on silicon, on average, and 0.5 eV too high on germanium. Barriers for holes were 0.7 eV too high on average, and Al₂O₃'s and HfO₂'s on silicon 0.9 to 2.3 eV too high. Nine of the alloy channels weren't compared, SiGe among them. The channel's gap, which the barrier for electrons subtracts, is unchecked, as are the density, the permittivity and the bonds.", "properties": {}}, "caveats": ["The potential feels no long-range field, and it sets where the ions near the interface end up, and so the interface's dipole. Melting eight pairs again in r²SCAN moved their mean barriers by up to 0.7 eV, and the standard errors leave that out.", "A stack has a gap if r²SCAN gives it over 0.3 eV at its one k-point. The others are averaged in, and the mean is unsound if they are the majority.", "By our own rule, a cell is partly crystallised if its cations' strongest Bragg peak is over half a perfect crystal's. Glassy ones have 0.15 to 0.4 of it, and some lie between.", "The hybrid's gaps of these glasses can miss those of real films by about 2 eV either way. Silica's is 9.9 eV against a measured 8.9 (Afanas'ev and Stesmans, 2000)."], "against_photoemission": "This very pair wasn't compared. In the check's Al₂O₃ on InP, the insulator's conduction edge over the channel's valence edge is within 0.1 eV of one group's measured value, and the barrier for holes is 1.08 eV above what follows from that group's gap of the insulator. This design may miss by another amount.", "this_stack": {"electron_barrier_ev": 3.788, "hole_barrier_ev": 2.752, "r2scan_gap_at_one_k_point_ev": 1.515}, "mean_of_all_stacks": {"electron_barrier_ev": 3.497, "hole_barrier_ev": 3.041, "percent_with_a_gap": 100.0}, "partly_crystallised": false, "strongest_bragg_peak_of_the_cations": 0.191, "mean_atom_of_the_channel_faces": {"bonds_to_insulator_anions": 2.438, "bonds_to_insulator_cations": 0.438, "bonds_along_the_face": 0.0, "share_with_under_four_bonds": 0.0}, "largest_force_left_ev_angstrom": 0.127, "quench_ps": 13.8, "structure_from_learned_potential": {"lattice_angstrom": [[11.81, 0.0, 0.0], [0.0, 11.81, 0.0], [0.0, 0.0, 32.555]], "sites_fractional": [["In", 0.9913, 0.9888, 0.4383], ["In", 0.2767, 0.2715, 0.4492], ["In", 0.0431, 0.5336, 0.4549], ["In", 0.291, 0.7244, 0.4638], ["In", 0.5193, 0.9743, 0.4427], ["In", 0.7021, 0.2154, 0.4609], ["In", 0.5348, 0.52, 0.4609], ["In", 0.7922, 0.7536, 0.4545], ["P", 0.1279, 0.3772, 0.4065], ["P", 0.3757, 0.1141, 0.4096], ["P", 0.1374, 0.8574, 0.4085], ["P", 0.3974, 0.6285, 0.4057], ["P", 0.6268, 0.3731, 0.4118], ["P", 0.8628, 0.1366, 0.4111], ["P", 0.655, 0.8617, 0.4025], ["P", 0.89, 0.6156, 0.409], ["In", 0.999, 0.2535, 0.3634], ["In", 0.2451, 0.9947, 0.3631], ["In", 0.0049, 0.7513, 0.3617], ["In", 0.2575, 0.5078, 0.3633], ["In", 0.5001, 0.2526, 0.364], ["In", 0.7565, 0.0086, 0.3607], ["In", 0.507, 0.755, 0.3603], ["In", 0.7494, 0.4943, 0.3642], ["P", 0.125, 0.125, 0.3174], ["P", 0.375, 0.375, 0.3174], ["P", 0.125, 0.625, 0.3174], ["P", 0.375, 0.875, 0.3174], ["P", 0.625, 0.125, 0.3174], ["P", 0.875, 0.375, 0.3174], ["P", 0.625, 0.625, 0.3174], ["P", 0.875, 0.875, 0.3174], ["In", 0.0, 0.0, 0.2721], ["In", 0.25, 0.25, 0.2721], ["In", 0.0, 0.5, 0.2721], ["In", 0.25, 0.75, 0.2721], ["In", 0.5, 0.0, 0.2721], ["In", 0.75, 0.25, 0.2721], ["In", 0.5, 0.5, 0.2721], ["In", 0.75, 0.75, 0.2721], ["P", 0.125, 0.375, 0.2267], ["P", 0.375, 0.125, 0.2267], ["P", 0.125, 0.875, 0.2267], ["P", 0.375, 0.625, 0.2267], ["P", 0.625, 0.375, 0.2267], ["P", 0.875, 0.125, 0.2267], ["P", 0.625, 0.875, 0.2267], ["P", 0.875, 0.625, 0.2267], ["In", 0.0, 0.25, 0.1814], ["In", 0.25, 0.0, 0.1814], ["In", 0.0, 0.75, 0.1814], ["In", 0.25, 0.5, 0.1814], ["In", 0.5, 0.25, 0.1814], ["In", 0.75, 0.0, 0.1814], ["In", 0.5, 0.75, 0.1814], ["In", 0.75, 0.5, 0.1814], ["P", 0.125, 0.125, 0.136], ["P", 0.375, 0.375, 0.136], ["P", 0.125, 0.625, 0.136], ["P", 0.375, 0.875, 0.136], ["P", 0.625, 0.125, 0.136], ["P", 0.875, 0.375, 0.136], ["P", 0.625, 0.625, 0.136], ["P", 0.875, 0.875, 0.136], ["In", 0.9961, 0.0087, 0.0904], ["In", 0.2484, 0.2492, 0.0882], ["In", 0.9991, 0.5009, 0.0896], ["In", 0.2532, 0.7487, 0.0932], ["In", 0.5001, 0.0015, 0.088], ["In", 0.7466, 0.2515, 0.0918], ["In", 0.4999, 0.5019, 0.0923], ["In", 0.7531, 0.7472, 0.0911], ["P", 0.1233, 0.3787, 0.0423], ["P", 0.3696, 0.1213, 0.0394], ["P", 0.1359, 0.8829, 0.0514], ["P", 0.3787, 0.629, 0.0474], ["P", 0.6222, 0.3769, 0.0491], ["P", 0.8736, 0.1381, 0.0448], ["P", 0.6358, 0.8725, 0.0443], ["P", 0.8768, 0.6293, 0.0433], ["In", 0.9966, 0.259, 0.9948], ["In", 0.2636, 0.9665, 0.9954], ["In", 0.0154, 0.7601, 0.0068], ["In", 0.2371, 0.5253, 0.0028], ["In", 0.4792, 0.276, 0.0025], ["In", 0.7655, 0.9993, 0.001], ["In", 0.5053, 0.7488, 0.0027], ["In", 0.7586, 0.4809, 0.003], ["O", 0.5609, 0.8974, 0.6124], ["O", 0.1897, 0.4092, 0.844], ["Si", 0.9899, 0.3406, 0.7484], ["O", 0.3052, 0.9351, 0.7318], ["Al", 0.0052, 0.8133, 0.6632], ["Al", 0.9456, 0.4145, 0.9241], ["Al", 0.0992, 0.6527, 0.7682], ["O", 0.3652, 0.7656, 0.5791], ["Si", 0.3633, 0.4397, 0.9314], ["O", 0.2093, 0.565, 0.4748], ["O", 0.5657, 0.4263, 0.6591], ["Si", 0.9013, 0.6013, 0.6216], ["O", 0.9692, 0.8561, 0.7155], ["Si", 0.6203, 0.7593, 0.5149], ["O", 0.0827, 0.0888, 0.5718], ["O", 0.7664, 0.5195, 0.6854], ["Al", 0.6409, 0.3209, 0.7859], ["Al", 0.2257, 0.0764, 0.8354], ["Al", 0.3665, 0.2584, 0.776], ["Si", 0.0296, 0.997, 0.9602], ["O", 0.3656, 0.3603, 0.6115], ["O", 0.1838, 0.0292, 0.7863], ["O", 0.5646, 0.4731, 0.5261], ["O", 0.9543, 0.6468, 0.7537], ["Al", 0.055, 0.8861, 0.8915], ["Al", 0.0776, 0.9518, 0.5929], ["Al", 0.196, 0.6783, 0.9268], ["O", 0.7174, 0.108, 0.6329], ["O", 0.5589, 0.7002, 0.5531], ["O", 0.6445, 0.4375, 0.7487], ["O", 0.0859, 0.098, 0.9858], ["O", 0.7186, 0.8654, 0.6811], ["Al", 0.895, 0.6516, 0.8085], ["Si", 0.8794, 0.9128, 0.8187], ["O", 0.9928, 0.0319, 0.9128], ["O", 0.3452, 0.999, 0.8564], ["Si", 0.6066, 0.347, 0.5441], ["Al", 0.0069, 0.1686, 0.8894], ["O", 0.7937, 0.9162, 0.59], ["O", 0.7034, 0.367, 0.8322], ["Si", 0.4094, 0.2418, 0.5871], ["Al", 0.0622, 0.9369, 0.7515], ["O", 0.2791, 0.5526, 0.9334], ["O", 0.6847, 0.989, 0.7483], ["O", 0.5842, 0.0949, 0.4813], ["O", 0.0178, 0.938, 0.6393], ["O", 0.252, 0.516, 0.6395], ["O", 0.1584, 0.5725, 0.5697], ["O", 0.1622, 0.9263, 0.8576], ["O", 0.0141, 0.2447, 0.513], ["O", 0.2244, 0.577, 0.7871], ["Al", 0.7006, 0.8541, 0.6263], ["Al", 0.0542, 0.1651, 0.6831], ["O", 0.5627, 0.6278, 0.6997], ["O", 0.6481, 0.5806, 0.8813], ["O", 0.8646, 0.6291, 0.8625], ["O", 0.9576, 0.9956, 0.788], ["Al", 0.7704, 0.5297, 0.7451], ["O", 0.1306, 0.9081, 0.9472], ["O", 0.0017, 0.2731, 0.9271], ["O", 0.9281, 0.918, 0.9803], ["Al", 0.2453, 0.2869, 0.8646], ["Al", 0.8711, 0.7645, 0.7386], ["O", 0.5316, 0.8445, 0.7257], ["Al", 0.7577, 0.516, 0.8538], ["Si", 0.6242, 0.1504, 0.9286], ["O", 0.337, 0.473, 0.5471], ["O", 0.7023, 0.3001, 0.5133], ["O", 0.7861, 0.5527, 0.7991], ["O", 0.0044, 0.8697, 0.5545], ["O", 0.2224, 0.8292, 0.5089], ["O", 0.8802, 0.4202, 0.7371], ["O", 0.2173, 0.9004, 0.5946], ["O", 0.0151, 0.4727, 0.5199], ["O", 0.51, 0.6955, 0.9388], ["O", 0.2974, 0.3955, 0.7688], ["O", 0.562, 0.8794, 0.5013], ["O", 0.8912, 0.7158, 0.6504], ["Si", 0.3048, 0.4833, 0.4982], ["O", 0.8753, 0.1769, 0.5932], ["Si", 0.0851, 0.3505, 0.5283], ["Al", 0.9957, 0.1027, 0.5282], ["Si", 0.2444, 0.0541, 0.7409], ["O", 0.2928, 0.1925, 0.5692], ["O", 0.4633, 0.5791, 0.6066], ["Al", 0.008, 0.6217, 0.8749], ["Al", 0.8977, 0.4208, 0.681], ["O", 0.5082, 0.2738, 0.7783], ["O", 0.2017, 0.3641, 0.5008], ["Al", 0.7832, 0.2848, 0.8675], ["O", 0.592, 0.2568, 0.9579], ["Al", 0.5688, 0.0553, 0.6268], ["O", 0.5602, 0.03, 0.6805], ["Al", 0.8811, 0.139, 0.7995], ["Al", 0.4174, 0.4732, 0.6438], ["O", 0.9241, 0.8581, 0.4781], ["O", 0.3955, 0.758, 0.6545], ["O", 0.3991, 0.485, 0.7021], ["Si", 0.6698, 0.0527, 0.7912], ["Al", 0.6998, 0.4249, 0.6325], ["O", 0.3185, 0.333, 0.9065], ["Al", 0.4381, 0.816, 0.921], ["O", 0.9532, 0.6381, 0.5777], ["Si", 0.6186, 0.936, 0.7077], ["O", 0.4865, 0.4812, 0.9177], ["O", 0.4683, 0.1583, 0.6185], ["O", 0.5092, 0.8802, 0.8832], ["O", 0.3824, 0.4064, 0.4664], ["O", 0.0396, 0.5198, 0.911], ["Al", 0.4969, 0.0147, 0.8636], ["O", 0.5186, 0.1176, 0.8997], ["O", 0.5561, 0.0427, 0.8156], ["O", 0.9051, 0.1974, 0.8496], ["Al", 0.4668, 0.5702, 0.5517], ["Al", 0.2988, 0.548, 0.7366], ["O", 0.0715, 0.0097, 0.4941], ["Al", 0.6996, 0.6681, 0.6798], ["O", 0.6577, 0.5681, 0.9649], ["O", 0.1512, 0.1876, 0.6461], ["O", 0.7773, 0.0065, 0.8214], ["O", 0.3007, 0.7822, 0.898], ["Al", 0.2713, 0.7801, 0.6238], ["O", 0.8506, 0.7992, 0.7928], ["Si", 0.8305, 0.1855, 0.6402], ["Al", 0.3116, 0.8843, 0.5507], ["Al", 0.1663, 0.196, 0.595], ["Al", 0.4589, 0.7364, 0.7031], ["Si", 0.0468, 0.5989, 0.5448], ["Al", 0.2417, 0.4536, 0.5896], ["O", 0.49, 0.2709, 0.547], ["O", 0.0736, 0.4148, 0.7762], ["O", 0.1589, 0.5791, 0.7168], ["Si", 0.29, 0.8678, 0.8565], ["Al", 0.0669, 0.8456, 0.5054], ["O", 0.9334, 0.8776, 0.8607], ["O", 0.3655, 0.4032, 0.9805], ["O", 0.3238, 0.8074, 0.8152], ["O", 0.3063, 0.2074, 0.8235], ["Al", 0.2909, 0.8144, 0.7633], ["O", 0.7954, 0.5258, 0.6112], ["O", 0.8365, 0.4132, 0.8875], ["O", 0.1456, 0.1688, 0.8692], ["O", 0.6272, 0.066, 0.5661], ["O", 0.7302, 0.1816, 0.7862], ["O", 0.9123, 0.1378, 0.6751], ["O", 0.1287, 0.3447, 0.5763], ["O", 0.0425, 0.6389, 0.8218], ["O", 0.1504, 0.6738, 0.9788], ["O", 0.026, 0.3197, 0.7003], ["Si", 0.5828, 0.5787, 0.9238], ["O", 0.9925, 0.5217, 0.6515], ["Al", 0.5506, 0.4804, 0.7087], ["O", 0.3524, 0.6943, 0.7381], ["O", 0.397, 0.9909, 0.5334], ["O", 0.4023, 0.6049, 0.4994], ["Al", 0.8574, 0.889, 0.5404], ["O", 0.3939, 0.8661, 0.9704], ["O", 0.7559, 0.7891, 0.5209], ["Al", 0.7723, 0.0722, 0.5781], ["O", 0.7536, 0.6827, 0.7304], ["O", 0.042, 0.684, 0.5054], ["O", 0.1379, 0.73, 0.6498], ["O", 0.1159, 0.0533, 0.7173], ["Al", 0.137, 0.5807, 0.6638], ["O", 0.6517, 0.7112, 0.6304], ["O", 0.3103, 0.1694, 0.7384], ["O", 0.9636, 0.2213, 0.7682], ["O", 0.0794, 0.7364, 0.8993], ["Si", 0.1942, 0.4447, 0.7975], ["Al", 0.5026, 0.7416, 0.6086], ["O", 0.1377, 0.8024, 0.7629], ["O", 0.6315, 0.6734, 0.475], ["O", 0.808, 0.3223, 0.6537], ["O", 0.6613, 0.0393, 0.9556], ["O", 0.6557, 0.3569, 0.5889], ["O", 0.7308, 0.1892, 0.901], ["Al", 0.539, 0.0203, 0.528], ["O", 0.856, 0.0411, 0.5303], ["O", 0.8953, 0.4052, 0.9756]]}, "structure_after_r2scan": {"lattice_angstrom": [[11.81, 0.0, 0.0], [0.0, 11.81, 0.0], [0.0, 0.0, 32.555]], "sites_fractional": [["In", 0.9892, 0.9863, 0.4382], ["In", 0.2715, 0.2718, 0.4497], ["In", 0.0337, 0.5273, 0.4548], ["In", 0.2784, 0.7238, 0.4635], ["In", 0.5145, 0.9724, 0.4427], ["In", 0.6936, 0.2132, 0.4621], ["In", 0.5257, 0.5192, 0.4623], ["In", 0.7848, 0.7511, 0.4551], ["P", 0.1243, 0.3753, 0.4062], ["P", 0.372, 0.1135, 0.4102], ["P", 0.1374, 0.8575, 0.408], ["P", 0.3937, 0.6291, 0.4068], ["P", 0.6225, 0.3724, 0.4129], ["P", 0.8592, 0.1356, 0.4122], ["P", 0.6515, 0.8606, 0.4031], ["P", 0.8839, 0.6135, 0.4088], ["In", 0.9959, 0.25, 0.3635], ["In", 0.2446, 0.9943, 0.3626], ["In", 0.0021, 0.7488, 0.3625], ["In", 0.2561, 0.5067, 0.3637], ["In", 0.4986, 0.2512, 0.3646], ["In", 0.7551, 0.0071, 0.3613], ["In", 0.5048, 0.7532, 0.3606], ["In", 0.7467, 0.4917, 0.3645], ["P", 0.125, 0.125, 0.3174], ["P", 0.375, 0.375, 0.3174], ["P", 0.125, 0.625, 0.3174], ["P", 0.375, 0.875, 0.3174], ["P", 0.625, 0.125, 0.3174], ["P", 0.875, 0.375, 0.3174], ["P", 0.625, 0.625, 0.3174], ["P", 0.875, 0.875, 0.3174], ["In", 0.0, 0.0, 0.2721], ["In", 0.25, 0.25, 0.2721], ["In", 0.0, 0.5, 0.2721], ["In", 0.25, 0.75, 0.2721], ["In", 0.5, 0.0, 0.2721], ["In", 0.75, 0.25, 0.2721], ["In", 0.5, 0.5, 0.2721], ["In", 0.75, 0.75, 0.2721], ["P", 0.125, 0.375, 0.2267], ["P", 0.375, 0.125, 0.2267], ["P", 0.125, 0.875, 0.2267], ["P", 0.375, 0.625, 0.2267], ["P", 0.625, 0.375, 0.2267], ["P", 0.875, 0.125, 0.2267], ["P", 0.625, 0.875, 0.2267], ["P", 0.875, 0.625, 0.2267], ["In", 0.0, 0.25, 0.1814], ["In", 0.25, 0.0, 0.1814], ["In", 0.0, 0.75, 0.1814], ["In", 0.25, 0.5, 0.1814], ["In", 0.5, 0.25, 0.1814], ["In", 0.75, 0.0, 0.1814], ["In", 0.5, 0.75, 0.1814], ["In", 0.75, 0.5, 0.1814], ["P", 0.125, 0.125, 0.136], ["P", 0.375, 0.375, 0.136], ["P", 0.125, 0.625, 0.136], ["P", 0.375, 0.875, 0.136], ["P", 0.625, 0.125, 0.136], ["P", 0.875, 0.375, 0.136], ["P", 0.625, 0.625, 0.136], ["P", 0.875, 0.875, 0.136], ["In", 0.9945, 0.0106, 0.0897], ["In", 0.2469, 0.247, 0.0886], ["In", 0.9964, 0.5019, 0.0902], ["In", 0.2517, 0.7502, 0.0932], ["In", 0.4979, 0.0013, 0.0878], ["In", 0.7451, 0.2522, 0.0916], ["In", 0.4992, 0.5027, 0.0924], ["In", 0.747, 0.7523, 0.0914], ["P", 0.1154, 0.3721, 0.0441], ["P", 0.361, 0.1141, 0.0404], ["P", 0.1345, 0.8832, 0.0508], ["P", 0.3782, 0.6299, 0.0471], ["P", 0.6194, 0.3771, 0.0486], ["P", 0.8663, 0.1356, 0.0439], ["P", 0.6295, 0.8731, 0.042], ["P", 0.8688, 0.629, 0.0453], ["In", 0.987, 0.2591, 0.9946], ["In", 0.2614, 0.9585, 0.993], ["In", 0.0056, 0.7611, 0.0101], ["In", 0.2368, 0.5152, 0.0084], ["In", 0.4797, 0.264, 0.0056], ["In", 0.7588, 0.9985, 0.9979], ["In", 0.5028, 0.7443, 0.9995], ["In", 0.7539, 0.486, 0.0035], ["O", 0.548, 0.8978, 0.6161], ["O", 0.1783, 0.4103, 0.8458], ["Si", 0.9742, 0.3381, 0.75], ["O", 0.2877, 0.9351, 0.7284], ["Al", 0.9919, 0.8121, 0.6633], ["Al", 0.9353, 0.4135, 0.9228], ["Al", 0.0799, 0.6539, 0.7668], ["O", 0.3533, 0.7615, 0.5795], ["Si", 0.3478, 0.422, 0.9347], ["O", 0.1986, 0.5645, 0.4746], ["O", 0.5487, 0.4212, 0.6607], ["Si", 0.883, 0.5984, 0.6222], ["O", 0.953, 0.8563, 0.7152], ["Si", 0.6148, 0.7573, 0.5169], ["O", 0.0678, 0.0856, 0.5729], ["O", 0.7505, 0.512, 0.6869], ["Al", 0.6258, 0.3182, 0.7867], ["Al", 0.2153, 0.0741, 0.8348], ["Al", 0.35, 0.2587, 0.7754], ["Si", 0.0239, 0.9967, 0.96], ["O", 0.3491, 0.358, 0.6119], ["O", 0.1732, 0.0285, 0.7855], ["O", 0.551, 0.4728, 0.5281], ["O", 0.9339, 0.6507, 0.7526], ["Al", 0.0525, 0.8827, 0.8916], ["Al", 0.0667, 0.9486, 0.5936], ["Al", 0.1341, 0.6181, 0.9319], ["O", 0.7004, 0.1066, 0.6349], ["O", 0.5502, 0.7005, 0.5553], ["O", 0.6291, 0.4334, 0.7496], ["O", 0.0745, 0.1021, 0.9845], ["O", 0.7116, 0.8781, 0.6854], ["Al", 0.8745, 0.6558, 0.8067], ["Si", 0.8679, 0.9103, 0.8192], ["O", 0.9847, 0.0283, 0.9125], ["O", 0.3378, 0.0015, 0.8568], ["Si", 0.5909, 0.3455, 0.5454], ["Al", 0.9957, 0.1657, 0.8895], ["O", 0.7789, 0.9151, 0.5946], ["O", 0.6901, 0.3669, 0.8322], ["Si", 0.3938, 0.2391, 0.5881], ["Al", 0.0462, 0.936, 0.7508], ["O", 0.2544, 0.5277, 0.9386], ["O", 0.6619, 0.9866, 0.7526], ["O", 0.5748, 0.0926, 0.4821], ["O", 0.0077, 0.9371, 0.64], ["O", 0.2368, 0.5148, 0.6399], ["O", 0.1394, 0.5683, 0.5714], ["O", 0.1534, 0.9268, 0.8558], ["O", 0.0029, 0.2394, 0.5131], ["O", 0.2037, 0.5772, 0.7874], ["Al", 0.6872, 0.8558, 0.6319], ["Al", 0.0379, 0.1642, 0.6838], ["O", 0.5413, 0.6166, 0.7018], ["O", 0.6322, 0.5655, 0.8828], ["O", 0.8435, 0.6348, 0.8617], ["O", 0.9449, 0.994, 0.7886], ["Al", 0.7537, 0.5261, 0.7456], ["O", 0.1276, 0.9113, 0.9468], ["O", 0.9937, 0.2749, 0.9259], ["O", 0.9267, 0.9158, 0.9817], ["Al", 0.2315, 0.2837, 0.8642], ["Al", 0.8472, 0.7683, 0.7359], ["O", 0.5178, 0.839, 0.7247], ["Al", 0.7435, 0.5148, 0.8529], ["Si", 0.631, 0.1317, 0.9314], ["O", 0.3215, 0.4759, 0.5482], ["O", 0.6862, 0.2997, 0.5142], ["O", 0.7689, 0.5532, 0.799], ["O", 0.991, 0.864, 0.5561], ["O", 0.2077, 0.8244, 0.5099], ["O", 0.8652, 0.4182, 0.7387], ["O", 0.2061, 0.8973, 0.5948], ["O", 0.002, 0.4669, 0.5198], ["O", 0.4941, 0.6866, 0.9366], ["O", 0.2794, 0.3956, 0.7696], ["O", 0.5584, 0.8771, 0.5022], ["O", 0.8792, 0.715, 0.6501], ["Si", 0.2937, 0.4852, 0.499], ["O", 0.8588, 0.1749, 0.5952], ["Si", 0.0737, 0.3458, 0.5282], ["Al", 0.9827, 0.0977, 0.5288], ["Si", 0.2295, 0.0541, 0.7397], ["O", 0.2783, 0.1865, 0.5705], ["O", 0.4516, 0.5767, 0.608], ["Al", 0.9861, 0.6348, 0.8727], ["Al", 0.8832, 0.4167, 0.6824], ["O", 0.4917, 0.2768, 0.7776], ["O", 0.1902, 0.3633, 0.5011], ["Al", 0.7718, 0.2877, 0.8675], ["O", 0.6077, 0.1852, 0.9768], ["Al", 0.5524, 0.0543, 0.6296], ["O", 0.5432, 0.0323, 0.6837], ["Al", 0.8669, 0.1354, 0.8009], ["Al", 0.4013, 0.4704, 0.6445], ["O", 0.9215, 0.8511, 0.4738], ["O", 0.3815, 0.7551, 0.6549], ["O", 0.3779, 0.4768, 0.7029], ["Si", 0.6556, 0.0537, 0.7946], ["Al", 0.683, 0.4192, 0.634], ["O", 0.305, 0.3183, 0.9077], ["Al", 0.4269, 0.8099, 0.9177], ["O", 0.9321, 0.6288, 0.5772], ["Si", 0.6026, 0.9371, 0.7102], ["O", 0.4699, 0.4691, 0.9214], ["O", 0.4534, 0.1574, 0.6199], ["O", 0.5119, 0.8807, 0.8852], ["O", 0.3731, 0.4076, 0.468], ["O", 0.0262, 0.5278, 0.9099], ["Al", 0.4878, 0.0148, 0.8681], ["O", 0.5147, 0.1114, 0.9067], ["O", 0.5458, 0.0535, 0.8211], ["O", 0.8884, 0.1933, 0.8515], ["Al", 0.4533, 0.5716, 0.553], ["Al", 0.2787, 0.5453, 0.7367], ["O", 0.0588, 0.0038, 0.4959], ["Al", 0.6768, 0.6488, 0.681], ["O", 0.6394, 0.5642, 0.9668], ["O", 0.1339, 0.189, 0.6467], ["O", 0.7671, 0.0066, 0.8231], ["O", 0.2984, 0.7879, 0.8926], ["Al", 0.2581, 0.7767, 0.624], ["O", 0.8304, 0.8021, 0.7916], ["Si", 0.814, 0.1832, 0.6421], ["Al", 0.2988, 0.8794, 0.5505], ["Al", 0.1512, 0.1934, 0.5957], ["Al", 0.4435, 0.7307, 0.7034], ["Si", 0.0295, 0.5928, 0.5453], ["Al", 0.2262, 0.4515, 0.5902], ["O", 0.4736, 0.2703, 0.548], ["O", 0.0561, 0.4117, 0.7789], ["O", 0.1384, 0.5762, 0.7167], ["Si", 0.2827, 0.8698, 0.8538], ["Al", 0.0516, 0.839, 0.5064], ["O", 0.9294, 0.8708, 0.8596], ["O", 0.3578, 0.3828, 0.9831], ["O", 0.3165, 0.8177, 0.8109], ["O", 0.2927, 0.2074, 0.8228], ["Al", 0.2745, 0.8158, 0.7605], ["O", 0.772, 0.5278, 0.6134], ["O", 0.834, 0.4164, 0.8841], ["O", 0.1321, 0.1662, 0.8679], ["O", 0.6132, 0.0635, 0.5671], ["O", 0.7163, 0.1811, 0.7876], ["O", 0.8959, 0.1357, 0.677], ["O", 0.1154, 0.3408, 0.5765], ["O", 0.022, 0.6448, 0.8207], ["O", 0.1186, 0.6456, 0.9839], ["O", 0.0103, 0.318, 0.7018], ["Si", 0.5654, 0.5689, 0.9248], ["O", 0.9743, 0.5181, 0.6517], ["Al", 0.5279, 0.4687, 0.7111], ["O", 0.333, 0.6912, 0.7368], ["O", 0.3868, 0.9833, 0.5328], ["O", 0.3906, 0.6062, 0.5006], ["Al", 0.8434, 0.8855, 0.5468], ["O", 0.3915, 0.8614, 0.9688], ["O", 0.7506, 0.7872, 0.5232], ["Al", 0.7564, 0.0706, 0.5801], ["O", 0.7333, 0.6792, 0.7298], ["O", 0.0274, 0.679, 0.5066], ["O", 0.1238, 0.7275, 0.6498], ["O", 0.0988, 0.0543, 0.7175], ["Al", 0.1197, 0.5782, 0.6635], ["O", 0.6351, 0.714, 0.6353], ["O", 0.2952, 0.1699, 0.7375], ["O", 0.9478, 0.2191, 0.7698], ["O", 0.0673, 0.7314, 0.9025], ["Si", 0.1777, 0.4451, 0.7989], ["Al", 0.4897, 0.7414, 0.6101], ["O", 0.1221, 0.8022, 0.7618], ["O", 0.6264, 0.6703, 0.4775], ["O", 0.7926, 0.32, 0.6549], ["O", 0.7043, 0.0167, 0.9405], ["O", 0.6404, 0.3519, 0.5903], ["O", 0.7101, 0.2186, 0.9064], ["Al", 0.5285, 0.0162, 0.5284], ["O", 0.8436, 0.0345, 0.5332], ["O", 0.8889, 0.41, 0.9743]]}, "definitions": "The barrier for holes is the channel's valence edge less the insulator's, and that for electrons is the insulator's conduction edge less the channel's. By our own rule, the glass's valence edge passes over one filled level for every 20 anions, which in oxides usually puts it 0.2 to 0.7 eV under the highest, and with nitrogen can put it further. Its conduction edge passes over up to as many empty levels that are spread over fewer than ten atoms.", "run_times": ["r²SCAN and HSE06 on the channel's crystal in our DFT code (8 atoms): 28 s on 16 vCPUs (AMD EPYC).", "melt, quench and vibrations of the glass with PET-MAD, 6 runs (122 atoms): 1,939 to 2,261 s each on 4 vCPUs (AMD EPYC, Intel Xeon).", "r²SCAN relaxation of the glass in our DFT code, 6 runs (122 atoms): 97 to 336 s each on 16 vCPUs (AMD EPYC, Intel Xeon).", "levels of the glass in our DFT code, once with HSE06 and twice with dielectric-dependent PBE0, 6 runs (122 atoms): 254 to 381 s each on 16 vCPUs (Intel Xeon).", "melt and quench of the insulator on the channel with PET-MAD, 10 runs (267 atoms): 795 to 1,652 s each on 16 vCPUs (AMD EPYC, Intel Xeon).", "r²SCAN relaxation of the stack in our DFT code, 10 runs (267 atoms): 190 to 432 s each on 16 vCPUs (AMD EPYC, Intel Xeon)."]}